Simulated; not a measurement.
{"formula": "BaPdP2", "space_group": "Amm2", "property": "relaxed structure and formation energy", "method": {"name": "r²SCAN+rVV10", "program": "dft"}, "notes": ["A learned potential took the relaxation's first steps, and DFT finished it. No distortion of lower symmetry was looked for, except any that an order of spins or orbitals brings, so the crystal may be unstable against one.", "The hull is built from a list of measured and predicted phases of these elements, in the same method. Most of those were relaxed by a learned potential and then loosely by DFT, which in a few left the potential's cell as it was.", "In our tests the cohesive energies of 22 transition metals missed by 0.4 eV per atom on average, and a compound carries its elements' errors in proportion.", "The states at the Fermi level are averaged over about 0.1 eV.", "The formation energy is relative to bcc Ba, fcc Pd (ferromagnetic in r²SCAN+rVV10, unlike the real metal; the moments lower that metal by about 10 meV per Pd atom) and black P (measured enthalpies usually start from red P or else from white P, which lies higher)."], "structure": {"cell": {"a": 4.673, "b": 5.562, "c": 7.535}, "sites": [["Ba", "2a", 0, 0, 0], ["Pd", "2b", 0.5, 0, 0.4266], ["P", "4e", 0.5, 0.1916, 0.7147]], "relaxed_in": "r²SCAN+rVV10", "before_relaxation": {"source": "a calculated one from the Alexandria database", "space_group": "Amm2", "cell": {"a": 4.738, "b": 5.594, "c": 7.631}, "sites": [["Ba", "2a", 0, 0, 0], ["Pd", "2b", 0.5, 0, 0.4277], ["P", "4e", 0.5, 0.1918, 0.7152]]}}, "values": {"formation_energy_eV_per_atom": -0.877, "energy_above_hull_meV_per_atom": 113, "cohesive_energy_eV_per_atom": 4.32, "band_gap_eV": 0.0, "states_at_fermi_level_per_eV_per_atom": 0.5, "unenhanced_sommerfeld_coefficient_mJ_per_K2_per_mol_of_atoms": 1.19, "density_g_per_cm3": 5.18, "volume_Å3_per_atom": 24.48, "magnetic_order": "none", "dimensions_of_bonding": 3, "is_polar": true, "nearest_neighbours_Å": {"P–P": 2.13, "Pd–P": 2.34, "Ba–P": 3.32}, "neighbours": {"Ba": "8 P (4 at 3.32 and 4 at 3.35 Å)", "Pd": "4 P (2 at 2.34 and 2 at 2.42 Å) [PdP₄, flat, with angles of 52, 94, 107 and 159°]", "P": "1 P at 2.13 Å, 2 Pd at 2.34 and 2.42 Å and 4 Ba (2 at 3.32 and 2 at 3.35 Å)"}, "shortest_distances_of_other_pairs_Å": {"Ba–Pd": 3.67}, "lowest_mixture_of_other_formulas": [{"formula": "BaPd2P3", "space_group": "P2_1/c", "share_of_atoms": 0.5, "formation_energy_eV_per_atom": -0.843, "structure_is_by_analogy": true}, {"formula": "Ba2PdP3", "space_group": "P2_1/c", "share_of_atoms": 0.5, "formation_energy_eV_per_atom": -1.094, "structure_is_from": "the Materials Project"}], "energy_above_that_mixture_meV_per_atom": 91}, "notes_on_the_results": {"notes": ["Through its 8 P, Ba shares faces with 2 Ba, edges with 4 Ba and 8 Pd, and corners with 8 Ba. Through its 4 P, Pd shares edges with 8 Ba, and corners with 4 Pd (Pd–P–Pd 159°).", "The crystal lies 113 meV per atom above another structure of this formula, one from our own calculations in space group Cmcm. That structure has a formation energy of −0.991 eV per atom and 23.6 Å³ per atom, and is listed with 8 atoms in its primitive cell. On its own mesh of k-points, that structure's gap is zero in r²SCAN+rVV10.", "No lower state came from starting with parallel or opposed spins. The first, coarse run had moments, which died in the relaxation."], "on_the_method": {"known_error": "On compounds with a large volume per atom in our tests, it missed measured formation enthalpies by 0.06 eV per atom and volumes by 1.7% on average. Its competing phases and elements may have used any of our builds. Put on one zero, their energies agreed within 0.13 meV per atom in nine of ten, but about one magnetic run in fifty ended in another state."}}, "run_times": {"relaxation_and_ground_state": ["The learned potential PET-MAD, first guess at the structure, which DFT may not use (4 atoms): 14 s on 4 vCPUs (AMD EPYC).", "r²SCAN+rVV10 single point, 8 runs: from 11 s (4 atoms, 105 k-points, spin-polarised) to 27 s (4 atoms, 360 k-points, spin-polarised, light settings) on 4 vCPUs (Intel Xeon), summing to 2.5 min.", "r²SCAN+rVV10 single point (8 atoms, 192 k-points, spin-polarised, light settings): 6 s on 16 vCPUs (AMD EPYC).", "r²SCAN+rVV10 relaxation, 3 runs (4 atoms): from 8 s (384 k-points, spin-polarised, 6 steps) to 13 s (2,016 k-points, 5 steps) on 16 vCPUs (AMD EPYC), summing to 30 s.", "r²SCAN+rVV10 single point with band energies (4 atoms, 504 k-points, bands at 356 k-points): 6 s on 16 vCPUs (AMD EPYC).", "Together these used 22 vCPU-minutes."]}}